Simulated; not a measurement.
{"formula": "NdEr3S6", "space_group": "P2_1/m", "property": "point defect", "of": {"defect": "Cl on S's site", "site": ["S", "2e", 0.4777, 0.25, 0.1117]}, "method": {"name": "HSE06 supercell at one k-point, with the atoms held where r²SCAN left them after a search in PBEsol, and corrected for its size", "program": "VASP 6.6.1, with our DFT code for the band gap and the permittivities, and pydefect 0.10.1 for the correction"}, "notes": ["Only the nearest neighbours are listed, so longer bonds may be left out.", "A shallow level's depth isn't the hybrid's own, since the model takes its mass and permittivity from the study in r²SCAN.", "The remaining notes are on the crystal's structure and ground state.", "Nd and Er are calculated as trivalent, with their 4f electrons held in the core, so those moments and levels are left out. Their PAW files are pslibrary's, regenerated with an added f projector that was set by agreement with VASP.", "The gap in r²SCAN is typically 20 to 30% too narrow, by our tests."], "caution": "Some of these results are doubtful; see the notes after them.", "values": {"host_band_gap_eV": 1.8, "stable_charges": [1, 0], "further_charges_may_be_stable": true, "transition_levels": [{"charges": "+1/0", "above_valence_band_eV": 1.76, "below_conduction_band_eV": 0.04, "kind": "shallow donor"}]}, "structure": {"cell": {"a": 10.992, "b": 3.952, "c": 11.262, "beta": 108.85}, "sites": [["Nd", "2e", 0.0492, 0.25, 0.1952], ["Er", "2e", 0.1614, 0.25, 0.5868], ["Er", "2e", 0.4412, 0.25, 0.3328], ["Er", "2e", 0.6801, 0.25, 0.0019], ["S", "2e", 0.1186, 0.25, 0.9635], ["S", "2e", 0.3944, 0.25, 0.5584], ["S", "2e", 0.4777, 0.25, 0.1117], ["S", "2e", 0.7343, 0.25, 0.7719], ["S", "2e", 0.8027, 0.25, 0.2513], ["S", "2e", 0.9182, 0.25, 0.5932]], "relaxed_in": "r²SCAN", "starting_structure": "a calculated one from the Materials Project"}, "ground_state": {"method": "r²SCAN", "program": "our DFT code", "energy_above_hull_meV_per_atom": 0, "magnetic_order_without_4f_moments": "none"}, "notes_on_the_results": {"notes": ["Charges from +1 to −1 were calculated, in a supercell of 60 atoms whose images lie 11.0 Å apart. There, at one mean-value k-point, away from Γ, VASP relaxed twelve defect structures with PBEsol, and then, with r²SCAN, the best at each charge that the defect held. A relaxation stops, often at its first step in the second functional, once it is predicted to gain under 4 meV more in the first or 8 meV in the second, and that gain is counted. One that runs out of steps may have up to 50 meV left. The size correction (after Kumagai and Oba) uses a static permittivity of 14.3 to 16.9 by axis. Of three sites it is on the one that is lowest at a charge of +1, by 0.14 and 0.33 eV in PBEsol. Its other charges were started only there, and on another site its levels may differ. Of the six sites that S has, only three were calculated.", "VASP then ran HSE06 on two of the defect's structures and on the perfect cell, with the atoms held. Those are the states that were stable in r²SCAN or might become so, and the hybrid hasn't tested any other charge. The valence-band top is the perfect cell's highest level, moved by r²SCAN's step from its k-point to the true top, and the gap of 1.8 eV is HSE06's by our DFT code. The 4f electrons of Nd and Er are held in the core, so any band edge, level or trapping that they would bring is left out.", "As the Fermi level rises through the gap, the defect's charge goes from +1 to 0. (+1/0) is shallow: no deeper state of its electron was found, and a hydrogen-like model with a calculated band mass of 0.69 free-electron masses binds it by roughly 0.039 eV. No negative state was found to be stable in the gap.", "Counting from the valence-band top, the study from r²SCAN's energies, in the same gap, has (+1/0) shallow, about 0.039 eV from the conduction-band bottom by a hydrogen-like model.", "At a charge of +1, it has 4 Er at 2.74 to 3.19 Å, where S had 4 Er at 2.65 to 2.87 Å.", "In HSE06 some of the charge is in a band at a charge of 0, so that state is left out.", "At a charge of −1 the extra electrons spread widely from each of the search's usual starting structures that settled in PBEsol, whose conduction band lies too low. So four distorted starting structures were relaxed again at a k-point where that band lies 0.64 eV higher. None gave a settled structure with those electrons localised in the gap. A DX centre isn't ruled out.", "These further numbers aren't settled. A state at a charge of 0 isn't counted, since some of the charge is in a band. If it is counted, then by HSE06's own states, at +1 and 0, (+1/0) lies 0.01 eV inside the conduction band. The energy of so spread an electron depends on the cell. At its one k-point, the perfect crystal's lowest empty level lies 0.27 eV above the conduction-band bottom, and the electron gains up to 0.09 eV by exchange with itself."], "on_the_method": {"known_error": "Twenty donors' levels were 0.13 eV from measured ones on average, but the eight deeper than 0.1 eV were 0.3 off and the worst 1.2."}}, "run_times": {"this_property": ["Our DFT code, r²SCAN single point (20 atoms, 24 k-points): 19 s on 4 vCPUs (Intel Xeon).", "Our DFT code, HSE06 single point (20 atoms, 48 k-points): 1.9 min on 32 vCPUs (AMD EPYC).", "Our DFT code, r²SCAN single point with band energies (20 atoms, 48 k-points, bands at 4 k-points): 24 s on 4 vCPUs (Intel Xeon).", "Our DFT code, r²SCAN DFPT Γ-point phonons, permittivity and Born charges with their ground state (20 atoms, 48 k-points, 336-point k-mesh for the field's response in a reduced basis): 34 min on 16 vCPUs (Intel Xeon).", "pydefect, finite-size charge corrections, 12 runs: 2 to 3 s each on 4 vCPUs (AMD EPYC), summing to 34 s.", "Its runs, timed or not, include those on the perfect crystal, and the semilocal search for the defect's structures."]}}